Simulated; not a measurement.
{"formula": "Zr4CoNiBi2", "space_group": "Pm", "property": "plasma frequency and Fermi velocity", "method": {"name": "r²SCAN", "program": "The DFT code and BoltzTraP2 26.3.1", "known_error": "In our tests on 28 metals, its plasma frequencies missed the measured ones by 13% in the median and were mostly too high, most of all in the magnets Fe and FeSn, at 1.7 and 2.6 times the measured."}, "notes": ["BoltzTraP2 interpolated the bands from 1340 irreducible k-points. The sums over the Fermi surface are at 300 K, without spin–orbit coupling. The plasma frequency is Drude's, unscreened. All electrons are taken to have one mean free path λ, which isn't calculated. Correlations that make electrons heavier are left out.", "These are the figures of the magnetic order that is given, and can change much with that order.", "The remaining notes are on the crystal's structure and ground state.", "r²SCAN puts the magnetic metals Cr, Fe and Co too low in energy beside many of their compounds, so one that has been made can seem unstable, most of all where that element is among its competing phases.", "r²SCAN can give a metal moments that are too large, or that the real one lacks, and can choose the wrong order."], "values": {"plasma_frequency_eV": 1.96, "rms_fermi_velocity_1e5_m_per_s": 2.3, "resistivity_times_mean_free_path_1e-16_ohm_m2": 32.9, "lowest_plasma_frequency_eV": 1.8, "highest_plasma_frequency_eV": 2.16, "resistivity_times_mean_free_path_along_best_axis_1e-16_ohm_m2": 28.4, "resistivity_times_mean_free_path_along_worst_axis_1e-16_ohm_m2": 40.9}, "structure": {"cell": {"a": 5.795, "b": 3.827, "c": 7.89, "beta": 107.28}, "sites": [["Zr", "1a", 0, 0, 0], ["Zr", "1a", 0.3977, 0, 0.4569], ["Zr", "1b", 0.076, 0.5, 0.6509], ["Zr", "1b", 0.4723, 0.5, 0.1017], ["Co", "1a", 0.3394, 0, 0.8509], ["Ni", "1b", 0.1262, 0.5, 0.259], ["Bi", "1a", 0.8466, 0, 0.3424], ["Bi", "1b", 0.6257, 0.5, 0.7626]], "relaxed_in": "r²SCAN", "starting_structure": "a calculated one from the Open Quantum Materials Database"}, "ground_state": {"method": "r²SCAN", "program": "dft", "energy_above_hull_meV_per_atom": 85, "magnetic_order": "antiferromagnetic"}, "notes_on_the_results": {"notes": ["The plasma frequency is 2.16 eV at 23° from [101], 1.90 along b and 1.80 at 5° from [10−1], with a root mean square of 1.96. On their own k-mesh, these sums have 0.58 states per eV and atom at the Fermi level.", "The resistivity times λ is 28.4 × 10⁻¹⁶ Ω m² at 23° from [101], 31.8 along b and 40.9 at 4° from [10−1], with a harmonic mean of 32.9."]}, "run_times": {"this_property": ["r²SCAN single point with band energies, 9 runs (16 atoms, 294 k-points, spin-polarised): from 1.7 min (bands at 72 k-points) to 4.1 min (bands at 447 k-points) on 16 vCPUs (AMD EPYC), summing to 29 min.", "BoltzTraP2, band interpolation and Boltzmann transport, 4 runs (16 atoms, 18 bands): from 4 s (72 irreducible k-points) to 11 s (1,340 irreducible k-points) on 4 vCPUs (AMD EPYC), summing to 24 s.", "Together these used 7.8 vCPU-hours."]}}